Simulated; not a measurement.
{"formula": "V5Fe6Zn", "space_group": "Immm", "property": "electric field gradients and quadrupole couplings", "method": {"name": "r²SCAN", "program": "dft", "known_error": "In our tests on 74 crystals, none a known magnet or with a U, 83 quadrupole couplings lay typically 10% from the measured ones, but small ones can be far off, and in four salts with nearly degenerate d orbitals Fe's Mössbauer splittings were mostly 1.6 to 3 times too large."}, "notes": ["The gradients are for atoms at rest. Vzz is the tensor's principal value of largest size. A coupling is the size of eQVzz/h, for the isotope's tabulated quadrupole moment Q (Stone, IAEA, INDC(NDS)-0833, 2021). A site's number counts its element's sites in the structure's order.", "The gradients are those of the magnetic state, whose order, uneven filling of the orbitals or slight distortion can give a site a gradient or an asymmetry that the structure's symmetry forbids. Where it makes a site's atoms differ, the largest is given. An NQR line leaves out the hyperfine field of that order, which would split it.", "The remaining notes are on the crystal's structure and ground state.", "r²SCAN puts the magnetic metals Cr, Fe and Co too low in energy beside many of their compounds, so one that has been made can seem unstable, most of all where that element is among its competing phases.", "r²SCAN can give a metal moments that are too large, or that the real one lacks, and can choose the wrong order."], "caution": "Some of these results are doubtful; see the notes after them.", "structure": {"cell": {"a": 4.149, "b": 5.888, "c": 12.461}, "sites": [["V", "2a", 0, 0, 0], ["V", "4i", 0, 0, 0.3388], ["V", "4j", 0.5, 0, 0.1682], ["Fe", "4h", 0, 0.2618, 0.5], ["Fe", "8l", 0, 0.2461, 0.1696], ["Zn", "2d", 0.5, 0, 0.5]], "relaxed_in": "r²SCAN", "starting_structure": "a calculated one from the Alexandria database"}, "values": {"sites": {"V1": {"Vzz_1e21_V_per_m2": 2.23, "asymmetry": 0.88, "Vzz_axis": "along b", "isotope": "51V", "quadrupole_coupling_size_MHz": 2.8, "highest_NQR_line_MHz": 0.55}, "V2": {"Vzz_1e21_V_per_m2": -0.85, "asymmetry": 0.72, "Vzz_axis": "along b", "isotope": "51V", "quadrupole_coupling_size_MHz": 1.07, "highest_NQR_line_MHz": 0.216}, "V3": {"Vzz_1e21_V_per_m2": -0.27, "asymmetry": 0.73, "Vzz_axis": "along b", "isotope": "51V", "quadrupole_coupling_size_MHz": 0.338, "highest_NQR_line_MHz": 0.068}, "Fe1": {"Vzz_1e21_V_per_m2": -0.53, "asymmetry": 0.04}, "Fe2": {"Vzz_1e21_V_per_m2": 1.33, "asymmetry": 0.1}, "Zn": {"Vzz_1e21_V_per_m2": 0.58, "asymmetry": 0.56, "isotope": "67Zn", "quadrupole_coupling_size_MHz": 1.71, "highest_NQR_line_MHz": 0.486}}}, "ground_state": {"method": "r²SCAN", "program": "dft", "energy_above_hull_meV_per_atom": 83, "magnetic_order": "ferrimagnetic"}, "notes_on_the_results": {"notes": ["At V3, a coarser mesh of k-points changes the gradient by 8%.", "By Löwdin's projections, V1's d orbitals hold 4.00 electrons, and dxy + dx²−y² − (dxz + dyz)/2 − dz² is +0.05, with z along the axis of Vzz; V2's d orbitals hold 3.99 electrons, and dxy + dx²−y² − (dxz + dyz)/2 − dz² is −0.02, with z along the axis of Vzz; V3's d orbitals hold 3.96 electrons, and dxy + dx²−y² − (dxz + dyz)/2 − dz² is −0.01, with z along the axis of Vzz. These counts move charge from anions to cations, so they compare only between sites with like neighbours, and to about 0.03 electron. A positive imbalance makes Vzz more positive, but uneven p orbitals, which aren't counted, often outweigh it.", "At Fe1, Fe2 and Zn, a coarser mesh of k-points may change the gradient by up to a quarter, or by 0.04 × 10²¹ V/m² where it is small.", "Where the asymmetry is near 1, Vzz's sign and axis say little."]}, "run_times": {"this_property": ["r²SCAN single point with electric field gradients, 2 runs (12 atoms, spin-polarised): 41 s (560 k-points) and 64 s (1,125 k-points) on 16 vCPUs (AMD EPYC).", "r²SCAN single point (12 atoms, 560 k-points, spin-polarised): 46 s on 16 vCPUs (Intel Xeon).", "Together these used 40 vCPU-minutes."]}}